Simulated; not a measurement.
{"formula": "K2SiCl6", "space_group": "Fm-3m", "property": "band gap", "method": {"name": "HSE06, without phonons or spin–orbit coupling, but for the values that name the coupling", "program": "dft"}, "values": {"band_gap_eV": 4.3, "gap_type": "direct", "valence_top_at": "Γ", "conduction_bottom_at": "Γ", "least_direct_gap_eV": 4.3, "band_gap_with_spin_orbit_eV": 4.27}, "structure": {"cell": {"a": 9.534}, "sites": [["K", "8c", 0.25, 0.25, 0.25], ["Si", "4a", 0, 0, 0], ["Cl", "24e", 0.2328, 0, 0]], "relaxed_in": "r²SCAN+rVV10", "starting_structure": "a calculated one from the Alexandria database"}, "ground_state": {"method": "r²SCAN+rVV10", "program": "dft", "energy_above_hull_meV_per_atom": 24, "band_gap_eV": 3.41, "magnetic_order": "none"}, "notes_on_the_results": {"notes": ["The gap with spin–orbit coupling is HSE06's, less the 0.03 eV that the coupling takes from the gap in r²SCAN on this structure."], "on_the_method": {"known_error": "In our tests on ten ionic halides to which it gave 4 to 6 eV, HSE06 was 1.1 to 2.6 eV narrower than the measured band gap."}}, "run_times": {"this_property": ["HSE06 single point with band energies (9 atoms, 3×3×3 k-mesh, bands at 3 k-points): 9 s on 16 vCPUs (Intel Xeon).", "r²SCAN single point, 2 runs (9 atoms): 5 s (4×4×4 k-mesh) and 5 s (6×6×6 k-mesh) on 4 vCPUs (Intel Xeon).", "r²SCAN single point with band energies, 2 runs (9 atoms, 4×4×4 k-mesh): 7 s (bands at 20 k-points) and 7 s (bands at 2 k-points) on 4 vCPUs (Intel Xeon).", "r²SCAN+SOC single point with band energies (9 atoms, 4×4×4 k-mesh, with a search for the band edges over many further k-points): 3 s on 16 vCPUs (AMD EPYC).", "Together these used 4.8 vCPU-minutes.", "Of these, the runs added for a study of the band edges with spin–orbit coupling (methods run: r²SCAN, r²SCAN+SOC) used 2.4 vCPU-minutes.", "A calculation may also rest on runs that weren't added for it."]}}